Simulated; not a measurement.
{"series": "Permittivity and gap: perovskite BaTiO₃ with 1 Ca for Ba in 8 formula units, made neutral, with its cations in a quasi-random order, stress-free", "what_changes": "what makes it neutral", "about": "These values are gathered from the members' own records, and the series may have further members that aren't given here. A pair of members is compared in the methods that have both. The methods disagree on it if two put it in opposite orders, each by more than any stated margin, and it's otherwise too close to tell if one is within that margin. Signs are counted likewise. A percentage is null where the mean size is within the margin. Agreement between methods doesn't show that they're right.", "quantities": [{"quantity": "1000 over the mean static permittivity", "methods_and_checks": ["DFT in VASP at 0 K, in small ordered cells, from structures that the learned potential PET-MAD proposed. Each functional has its own relaxations. A ferroelectric cell's permittivity is that of one frozen domain. So a dopant or strain that makes it more polar can lower it here, and yet raise it at room temperature, by bringing the Curie point nearer. No such permittivity has a check against measurements. Of the checks against measurements that bear on such cells, r²SCAN+rVV10 passed 2 and missed 3, as the members' records say. It missed the check of changes with doping and alloying. A doped cell is one arrangement in one shape of cell, either of which can decide the sign of a change."], "members": [{"member": "1 Hf for Ti", "note": "By formal charges, its ions' shifts give a polarisation in µC/cm² of 22.9 in r²SCAN+rVV10, 23.7 in PBEsol and 21 in the LDA. Its own record lists a doubt.", "r²SCAN+rVV10": 20.0, "PBEsol": 17.0, "LDA": 13.1}, {"member": "1 Zr for Ti", "note": "By formal charges, its ions' shifts give a polarisation in µC/cm² of 23.8 in r²SCAN+rVV10, 24.5 in PBEsol and 21.9 in the LDA. Its own record lists a doubt.", "r²SCAN+rVV10": 20.2, "PBEsol": 17.1, "LDA": 13.5}], "agreement": {"margin": 0.4, "all methods": {"on_each_member's_sign": {"agree": 2, "disagree": 0}, "on_each_pair's_order": {"agree": 0, "disagree": 0, "too_close_to_tell": 1}}, "PBEsol against r²SCAN+rVV10": {"on_each_member's_sign": {"agree": 2, "disagree": 0}, "on_each_pair's_order": {"agree": 0, "disagree": 0, "too_close_to_tell": 1}, "mean_difference": -3.05, "mean_absolute_difference_as_percent_of_the_mean_size": 15.2, "mean_absolute_difference_in_changes_between_members_as_percent_of_their_mean_size": null}, "LDA against r²SCAN+rVV10": {"on_each_member's_sign": {"agree": 2, "disagree": 0}, "on_each_pair's_order": {"agree": 0, "disagree": 0, "too_close_to_tell": 1}, "mean_difference": -6.8, "mean_absolute_difference_as_percent_of_the_mean_size": 33.8, "mean_absolute_difference_in_changes_between_members_as_percent_of_their_mean_size": null}}}, {"quantity": "the permittivity between fields of ±1 MV/cm along the most polarisable axis", "methods_and_checks": ["DFT in VASP at 0 K, in small ordered cells, from structures that the learned potential PET-MAD proposed. Each functional has its own relaxations. Of the checks against measurements that bear on such cells, r²SCAN+rVV10 passed none and missed 1, as the members' records say. A doped cell is one arrangement in one shape of cell, either of which can decide the sign of a change."], "members": [{"member": "1 Hf for Ti", "note": "Its own record lists a doubt.", "r²SCAN+rVV10": 52.9, "PBEsol": 62.1, "LDA": 107.0}, {"member": "1 Zr for Ti", "note": "Its own record lists a doubt.", "r²SCAN+rVV10": 51.8, "PBEsol": 60.6, "LDA": 102.0}], "agreement": {"margin": 1.6, "all methods": {"on_each_member's_sign": {"agree": 2, "disagree": 0}, "on_each_pair's_order": {"agree": 0, "disagree": 0, "too_close_to_tell": 1}}, "PBEsol against r²SCAN+rVV10": {"on_each_member's_sign": {"agree": 2, "disagree": 0}, "on_each_pair's_order": {"agree": 0, "disagree": 0, "too_close_to_tell": 1}, "mean_difference": 9.0, "mean_absolute_difference_as_percent_of_the_mean_size": 17.2, "mean_absolute_difference_in_changes_between_members_as_percent_of_their_mean_size": null}, "LDA against r²SCAN+rVV10": {"on_each_member's_sign": {"agree": 2, "disagree": 0}, "on_each_pair's_order": {"agree": 0, "disagree": 0, "too_close_to_tell": 1}, "mean_difference": 52.2, "mean_absolute_difference_as_percent_of_the_mean_size": 99.6, "mean_absolute_difference_in_changes_between_members_as_percent_of_their_mean_size": null}}}, {"quantity": "the gap, in eV", "methods_and_checks": ["DFT in VASP at 0 K, in small ordered cells, from structures that the learned potential PET-MAD proposed. Each functional has its own relaxations, but for the hybrids and any G₀W₀, which are on the r²SCAN+rVV10 structures. Of the checks against measurements that bear on such cells, HSE06 passed 1 and missed none, as the members' records say. A doped cell is one arrangement in one shape of cell, either of which can decide the sign of a change."], "members": [{"member": "1 Hf for Ti", "note": "Its own record lists a doubt.", "r²SCAN+rVV10": 2.83, "PBEsol": 2.43, "LDA": 2.29, "HSE06": 3.97, "dielectric-dependent hybrid": 4.04}, {"member": "1 Zr for Ti", "note": "Its own record lists a doubt.", "r²SCAN+rVV10": 2.85, "PBEsol": 2.44, "LDA": 2.3, "HSE06": 3.99, "dielectric-dependent hybrid": 4.06}], "agreement": {"margin": 0.02, "all methods": {"on_each_member's_sign": {"agree": 2, "disagree": 0}, "on_each_pair's_order": {"agree": 0, "disagree": 0, "too_close_to_tell": 1}}, "PBEsol against r²SCAN+rVV10": {"on_each_member's_sign": {"agree": 2, "disagree": 0}, "on_each_pair's_order": {"agree": 0, "disagree": 0, "too_close_to_tell": 1}, "mean_difference": -0.405, "mean_absolute_difference_as_percent_of_the_mean_size": 14.3, "mean_absolute_difference_in_changes_between_members_as_percent_of_their_mean_size": 50.0}, "LDA against r²SCAN+rVV10": {"on_each_member's_sign": {"agree": 2, "disagree": 0}, "on_each_pair's_order": {"agree": 0, "disagree": 0, "too_close_to_tell": 1}, "mean_difference": -0.545, "mean_absolute_difference_as_percent_of_the_mean_size": 19.2, "mean_absolute_difference_in_changes_between_members_as_percent_of_their_mean_size": 50.0}, "HSE06 against r²SCAN+rVV10": {"on_each_member's_sign": {"agree": 2, "disagree": 0}, "on_each_pair's_order": {"agree": 0, "disagree": 0, "too_close_to_tell": 1}, "mean_difference": 1.14, "mean_absolute_difference_as_percent_of_the_mean_size": 40.1, "mean_absolute_difference_in_changes_between_members_as_percent_of_their_mean_size": 0.0}, "dielectric-dependent hybrid against r²SCAN+rVV10": {"on_each_member's_sign": {"agree": 2, "disagree": 0}, "on_each_pair's_order": {"agree": 0, "disagree": 0, "too_close_to_tell": 1}, "mean_difference": 1.21, "mean_absolute_difference_as_percent_of_the_mean_size": 42.6, "mean_absolute_difference_in_changes_between_members_as_percent_of_their_mean_size": 0.0}}}]}